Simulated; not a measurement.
{"formula": "LiFe(PO4)(OH)", "space_group": "P-1", "property": "relaxed structure and formation energy", "method": {"name": "r²SCAN+U (U = 2.5 eV on Fe)", "program": "dft", "known_error": "On oxides and halides with a U in our tests, it missed measured formation enthalpies by 0.03 eV per atom and volumes by 1% on average. Its competing phases and elements may have used any of our builds. Put on one zero, their energies agreed within 0.13 meV per atom in nine of ten, but about one magnetic run in fifty ended in another state."}, "notes": ["A learned potential took the relaxation's first steps, and DFT finished it. No distortion of lower symmetry was looked for, except any that an order of spins or orbitals brings, so the crystal may be unstable against one.", "The hull is built from a list of measured and predicted phases of these elements, in the same method. Most of those were relaxed by a learned potential and then loosely by DFT, which in a few left the potential's cell as it was.", "The energies of the metals with a U, and of O₂, F₂ and Cl₂, each have a shift that is fitted to measured formation enthalpies.", "A label such as Fe1 counts that element's sites, in the structure's order.", "The formation energy is relative to bcc Li, Fe's fitted energy, H₂ molecules, black P (measured enthalpies usually start from red P or else from white P, which lies higher) and O₂'s fitted energy.", "Its gap is called direct or indirect in the zone of the magnetic cell, which is twice as large as the crystal's primitive cell and folds its bands.", "In our tests on oxides, the gap in r²SCAN with a U missed measured ones by 0.5 eV on average, and was about as often too wide as too narrow.", "r²SCAN+U can choose the wrong magnetic order, or give one to a crystal that really has none."], "structure": {"cell": {"a": 5.111, "b": 5.358, "c": 7.305, "alpha": 106.32, "beta": 109.22, "gamma": 97.92}, "sites": [["Li", "2i", 0.2532, 0.6068, 0.1747], ["Fe", "1a", 0, 0, 0], ["Fe", "1b", 0, 0, 0.5], ["H", "2i", 0.3574, 0.0675, 0.3451], ["P", "2i", 0.3239, 0.6357, 0.77], ["O", "2i", 0.1131, 0.6543, 0.8815], ["O", "2i", 0.1611, 0.9537, 0.2775], ["O", "2i", 0.2665, 0.7856, 0.6164], ["O", "2i", 0.314, 0.34, 0.665], ["O", "2i", 0.3674, 0.2448, 0.0667]], "relaxed_in": "r²SCAN+U (U = 2.5 eV on Fe)", "before_relaxation": {"source": "a measured one from the Crystallography Open Database", "space_group": "P-1", "cell": {"a": 5.119, "b": 5.353, "c": 7.29, "alpha": 106.36, "beta": 109.36, "gamma": 97.73}, "sites": [["Li", "2i", 0.255, 0.61, 0.187], ["Fe", "1a", 0, 0, 0], ["Fe", "1b", 0, 0, 0.5], ["H", "2i", 0.355, 0.069, 0.342], ["P", "2i", 0.326, 0.638, 0.769], ["O", "2i", 0.112, 0.66, 0.879], ["O", "2i", 0.163, 0.95, 0.278], ["O", "2i", 0.268, 0.789, 0.614], ["O", "2i", 0.313, 0.338, 0.664], ["O", "2i", 0.367, 0.241, 0.066]]}}, "values": {"formation_energy_eV_per_atom": -2.139, "energy_above_hull_meV_per_atom": 0, "band_gap_eV": 2.89, "gap_is_direct": true, "least_direct_gap_eV": 2.89, "density_g_per_cm3": 3.31, "volume_Å3_per_atom": 9.74, "magnetic_order": "antiferromagnetic", "kind_of_order_is_decided_in_this_method": true, "net_moment_μB_per_formula_unit": 0.0, "dimensions_of_bonding": 3, "is_polar": false, "nearest_neighbours_Å": {"H–O": 0.98, "P–O": 1.53, "Fe–O": 1.96, "Li–O": 1.98}, "neighbours": {"Li": "5 O at 1.98 to 2.12 Å", "Fe1 and Fe2": "6 O at 1.96 to 2.06 Å [FeO₆ octahedron, angles 85 to 95°]", "H": "1 O at 0.98 Å, facing 1 O at 1.87 Å (O–H···O 159°)", "P": "4 O (1 at 1.53, 2 at 1.54 and 1 at 1.55 Å)", "O1": "1 P at 1.55 Å, 2 Li at 2.02 and 2.12 Å and 1 Fe at 2.06 Å", "O2": "1 H at 0.98 Å, 1 Li at 1.98 Å and 2 Fe at 2.02 Å", "O3": "1 P at 1.53 Å and 1 Fe at 2.03 Å (P–O–Fe 142°)", "O4 and O5": "1 P at 1.54 Å, 1 Fe at 1.96 to 2.01 Å and 1 Li at 2.07 to 2.12 Å"}, "shortest_distances_of_other_pairs_Å": {"Li–Li": 2.78, "Li–Fe": 2.99, "Fe–Fe": 3.65}, "lowest_mixture_of_other_formulas": [{"formula": "Fe4(PO4)3(OH)3", "space_group": "C2/c", "share_of_atoms": 0.556, "formation_energy_eV_per_atom": -1.977, "structure_is_from": "the Materials Project"}, {"formula": "Li3PO4", "space_group": "Pmn2_1", "share_of_atoms": 0.296, "formation_energy_eV_per_atom": -2.662, "structure_is_from": "the Materials Project"}, {"formula": "FePO4·2H2O", "space_group": "Pbca", "share_of_atoms": 0.089, "formation_energy_eV_per_atom": -1.667, "structure_is_from": "the Materials Project"}, {"formula": "FeO(OH)", "space_group": "Pnma", "share_of_atoms": 0.059, "formation_energy_eV_per_atom": -1.488, "structure_is_from": "the Materials Project"}], "energy_above_that_mixture_meV_per_atom": -16}, "measured": ["Measured at an unlisted temperature: a = 5.119 Å, b = 5.353 Å, c = 7.290 Å, α = 106.36°, β = 109.36° and γ = 97.73° (Dalton Transactions 39, 5108, 2010; COD 9017441). The relaxed volume is 0.2% larger. In the measured cell, the relaxed fractional coordinates put every atom within 0.09 Å of its measured place.", "Measured: density 3.33 g/cm³ (tavorite, calculated from X-ray cell).", "Measured: density 3.288 g/cm³ (tavorite).", "Measured: density 3.3 g/cm³ (tavorite).", "Measured: volume 9.71 Å³/atom (293 K, diffraction).", "Measured: volume 9.72 Å³/atom (diffraction)."], "notes_on_the_results": {"notes": ["Through its 5 O, Li shares edges with 1 Li, 2 Fe and 1 P, and corners with 2 Fe and 2 P. Through its 6 O, Fe1 shares edges with 4 Li, and corners with 2 Fe (Fe–O–Fe 129°) and 4 P. Through its 6 O, Fe2 shares corners with 4 Li, 2 Fe (Fe–O–Fe 129°) and 4 P. Through its 4 O, P shares an edge with 1 Li, and corners with 2 Li and 4 Fe.", "No other structure of this formula was found to lie lower.", "The relaxed crystal is itself among the listed phases, one from the Materials Project, and the Materials Project or the COD lists a sample in its space group.", "Occupations of the d shells' natural orbitals, out of 1 for each spin, with U = 2.5 eV on Fe: Fe1, majority 1.00 × 3, 0.99 × 2 and minority 0.26, 0.22, 0.09, 0.08, 0.07; Fe2, majority 1.00 × 3, 0.99 × 2 and minority 0.25, 0.22, 0.09, 0.08, 0.05."]}, "run_times": {"relaxation_and_ground_state": ["r²SCAN+U single point, 25 runs (spin-polarised): from 7 s (18 atoms, 60 k-points, light settings) to 33 s (36 atoms, 140 k-points) on 16 vCPUs (AMD EPYC), summing to 4.8 min.", "r²SCAN+U single point (18 atoms, 60 k-points, light settings): 11 s on 4 vCPUs (AMD EPYC).", "r²SCAN+U relaxation, 3 runs (spin-polarised, 6 steps): from 13 s (18 atoms, 60 k-points) to 16 s (36 atoms, 36 k-points) on 16 vCPUs (AMD EPYC), summing to 43 s.", "r²SCAN+U single point with band energies, 3 runs (36 atoms, 140 k-points, spin-polarised): from 32 s (bands at 45 k-points) to 62 s (bands at 132 k-points) on 16 vCPUs (AMD EPYC), summing to 2.3 min.", "Together these used 2.1 vCPU-hours."]}}